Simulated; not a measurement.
{"formula": "ZrTi2AuO", "space_group": "P4/mmm", "property": "Bader charges", "method": {"name": "r²SCAN, with Bader's analysis of the density", "program": "our DFT code", "known_error": "In our tests on over 100 crystals, our DFT code's and VASP's mean charges of an element differed by 0.01 e in the median, and by about 0.3 e at most, in perchlorates, where our DFT code's match a calculation with all the electrons."}, "notes": ["Sites are numbered by element in the order of the structure's list, and are given only where an element's atoms differ by 0.05 e or more.", "A range is over the atoms of one site, which the magnetic order or its distortion makes unlike.", "A Bader charge is not an oxidation state: in a salt it's usually smaller, and in an alloy it also counts how the atoms share the space.", "Our own script averages the atoms' charges, and gives any maximum of the density on a bond between two like atoms of a non-metal or metalloid to those atoms.", "Electrons between the atoms, as in an electride, count as an atom's unless the density has a maximum there.", "The values leave out spin–orbit coupling.", "The remaining notes are on the crystal's structure and ground state.", "r²SCAN can give a metal moments that are too large, or that the real one lacks, and can choose the wrong order."], "caution": "The crystal's structure or ground state is in some doubt; see the notes after the results.", "values": {"mean_charges_e": {"Zr": 1.56, "Ti": 1.19, "Au": -2.37, "O": -1.57}, "charges_of_unlike_sites_e": {"Au": {"from": -2.39, "to": -2.34}}, "mean_basin_volumes_Å3": {"Zr": 13.9, "Ti": 11.7, "Au": 29.2, "O": 9.9}}, "structure": {"cell": {"a": 4.141, "c": 4.448}, "sites": [["Zr", "1a", 0, 0, 0], ["Ti", "2e", 0, 0.5, 0.5], ["Au", "1c", 0.5, 0.5, 0], ["O", "1b", 0, 0, 0.5]], "relaxed_in": "r²SCAN", "starting_structure": "a calculated one from the Alexandria database"}, "ground_state": {"method": "r²SCAN", "program": "our DFT code", "energy_above_hull_meV_per_atom": 31, "magnetic_order": "antiferromagnetic"}, "notes_on_the_results": {"notes": ["The remaining notes are on the crystal's structure and ground state.", "In its magnetic order, a distortion shifts atoms by up to 0.04 Å, which is averaged out in the structure that is given."]}, "run_times": {"this_property": ["Our DFT code, r²SCAN single point with Bader charges (20 atoms, 288 k-points, spin-polarised): 30 s on 16 vCPUs (AMD EPYC)."]}}